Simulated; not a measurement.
{"formula": "GeV(BO3)2", "space_group": "R-3", "property": "altermagnetism and spin splitting", "method": {"name": "r²SCAN+U (U = 1 eV on V)", "program": "dft", "known_error": "Its classing of a given order agreed with a second analysis for all 137 antiferromagnets in our tests, so it is as sure as the calculated order and structure."}, "notes": ["These values belong to the calculated collinear order, which may well not be the real one, and another order would have others.", "The remaining notes are on the crystal's structure and ground state.", "In our tests on oxides, the gap in r²SCAN with a U missed measured ones by 0.5 eV on average, and was about as often too wide as too narrow.", "r²SCAN+U can choose the wrong magnetic order, or give one to a crystal that really has none."], "structure": {"cell": {"a": 4.612, "c": 14.613}, "sites": [["Ge", "3a", 0, 0, 0], ["V", "3b", 0, 0, 0.5], ["B", "6c", 0, 0, 0.2596], ["O", "18f", 0.0223, 0.383, 0.4092]], "relaxed_in": "r²SCAN+U (U = 1 eV on V)", "starting_structure": "a calculated one from the Open Quantum Materials Database"}, "values": {"is_altermagnet": false, "largest_spin_moment_within_a_sphere_μB": 2.32}, "ground_state": {"method": "r²SCAN+U", "program": "dft", "energy_above_hull_meV_per_atom": 38, "magnetic_order": "antiferromagnetic"}, "notes_on_the_results": {"notes": ["In the calculated order, spins are opposed in 2/3 of the V–V pairs at 4.61 Å and in 2/3 at 5.55 Å. The real crystal's pattern can be another.", "It isn't an altermagnet, since a translation takes one spin's atoms to the other's, which makes the two spins' bands the same at every k-point. None of the orders that were searched is one."]}}